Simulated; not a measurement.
{"formula": "Rb2MgHf2O6", "space_group": "R-3", "property": "effective masses", "method": {"name": "r²SCAN without spin–orbit coupling or phonons, as the bare bands' conductivity masses, averaged over each edge's carriers at 300 K", "program": "The DFT code and BoltzTraP2 26.3.1", "known_error": "We have no test on bands as narrow as its holes', whose masses depend strongly on the functional, and whose real carriers often hop as small polarons, while in our tests the electrons' masses of 12 semiconductors were 8% off HSE06's."}, "notes": ["A carrier's mass is the harmonic mean over directions.", "The distance to the next band is the least at one k-point, among the states within 0.1 eV of the edge.", "The remaining notes are on the crystal's structure and ground state.", "The gap in r²SCAN is typically 20 to 30% too narrow, by our tests."], "values": {"electron_mass_mₑ": 0.57, "electron_masses_by_direction_mₑ": {"in the ab plane": 0.5, "along c": 0.76}, "electron_density_of_states_mass_mₑ": 0.56, "effective_density_of_conduction_states_at_300_K_per_cm3": 1e+19, "conduction_bottom_at": "Γ", "distance_to_the_next_conduction_band_eV": 1.25, "hole_mass_mₑ": 3.5, "hole_masses_by_direction_mₑ": {"in the ab plane": 2.8, "along c": 7.6}, "hole_density_of_states_mass_mₑ": 15, "effective_density_of_valence_states_at_300_K_per_cm3": 1.4e+21, "valence_top_at": "Γ", "distance_to_the_next_valence_band_eV": 0.0}, "structure": {"cell": {"a": 5.507, "c": 19.741}, "sites": [["Rb", "6c", 0, 0, 0.1632], ["Mg", "3a", 0, 0, 0], ["Hf", "6c", 0, 0, 0.3412], ["O", "18f", 0.0032, 0.3249, 0.2798]], "relaxed_in": "r²SCAN", "starting_structure": "a calculated one, made by putting other elements into a structure from the Materials Project or the Crystallography Open Database and relaxing it with the learned potential PET-OMat"}, "ground_state": {"method": "r²SCAN", "program": "dft", "energy_above_hull_meV_per_atom": 44, "magnetic_order": "none"}, "notes_on_the_results": {"notes": ["Two bands meet at the valence top, to within 5 meV."]}, "run_times": {"this_property": ["r²SCAN single point with band energies, 3 runs (11 atoms, 4×4×4 k-mesh): from 10 s (bands at 1 k-point) to 24 s (bands at 79 k-points) on 4 vCPUs (Intel Xeon), summing to 47 s.", "r²SCAN single point with band energies, 4 runs (11 atoms, 4×4×4 k-mesh): from 9 s (bands at 268 k-points) to 16 s (bands at 290 k-points) on 16 vCPUs (Intel Xeon), summing to 47 s.", "BoltzTraP2, band interpolation and Boltzmann transport (11 atoms, 6 bands, 665 irreducible k-points): 29 s on 4 vCPUs (Intel Xeon).", "Together these used 18 vCPU-minutes."]}}